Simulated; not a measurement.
{"formula": "Ga2Si2O7", "space_group": "P2_1/c", "property": "surface energy and band edges", "of": {"face": "(0 1 0)", "termination": "2 O, with Ga at 0.22 Å beneath it as cut"}, "method": {"name": "r²SCAN on a slab, with HSE06 for the band edges that are marked so", "program": "dft", "known_error": "In our tests on ten faces, ionisation energies were on average 0.4 eV off in HSE06 and 0.8 in r²SCAN, and up to 1.1 and 1.7 too low (MgO), and seven faces' affinities 0.3 and 0.4 eV off on average, and up to 0.9 and 1.2; the surface energy is untested."}, "notes": ["The band edges are the crystal's own, and leave out the face's states in the gap.", "The cut breaks 15.6 Ga–O (1.91 to 1.92 Å) bonds per nm², for the two new faces together.", "The slab is bare and stoichiometric. A learned potential (PET-OMat) chose its cut and starting positions, from which r²SCAN relaxed it, with its middle held. A reconstruction may have been missed.", "The remaining notes are on the crystal's structure and ground state.", "The gap in r²SCAN is typically 20 to 30% too narrow, by our tests."], "caution": "The crystal's structure or ground state is in some doubt; see the notes after the results.", "structure": {"cell": {"a": 4.74, "b": 9.414, "c": 5.525, "beta": 102.31}, "sites": [["Ga", "4e", 0.3486, 0.1823, 0.6462], ["Si", "4e", 0.152, 0.6014, 0.3321], ["O", "2a", 0, 0, 0], ["O", "4e", 0.1029, 0.2091, 0.3102], ["O", "4e", 0.2991, 0.5085, 0.1506], ["O", "4e", 0.4044, 0.7018, 0.502]], "relaxed_in": "r²SCAN", "starting_structure": "a calculated one from the Alexandria database", "slab": {"atoms": 66, "thickness_A": 28.2, "surface_cell": {"a": 4.74, "b": 5.53, "gamma": 102.3}}}, "values": {"surface_energy_J_per_m2": 1.22, "ionisation_energy_eV": 8.37, "electron_affinity_eV": 3.75, "ionisation_energy_hse06_eV": 9.19, "electron_affinity_hse06_eV": 3.36, "gap_at_face_eV": 3.6, "filled_surface_states_above_valence_top_eV": 0.25, "empty_surface_states_below_conduction_bottom_eV": 0.77, "tensile_surface_stress_averaged_over_directions_N_per_m": 6.6, "outer_atoms_move_out_from_slab_middle_A": {"O": {"least": -0.2, "greatest": -0.01}}}, "ground_state": {"method": "r²SCAN", "program": "dft", "energy_above_hull_meV_per_atom": 32, "magnetic_order": "none"}, "notes_on_the_results": {"notes": ["The remaining notes are on the crystal's structure and ground state.", "Learned potentials relaxed some other structures of this formula and put them higher, and DFT didn't calculate them, so one may still be lower."]}, "run_times": {"this_property": ["The learned potential PET-OMat, first guess at the structure, which DFT may not use (22 atoms): 10 s on 4 vCPUs (Intel Xeon).", "The learned potential PET-OMat, screening and relaxations of candidate slabs, 4 runs: from 2.1 min (at most 128 atoms, 1 face) to 8.7 min (at most 128 atoms, 13 faces) on 16 vCPUs, summing to 24 min.", "r²SCAN relaxation in a fixed cell, 6 runs (cell with vacuum): from 19 s (66 atoms, 6 k-points, 7 steps) to 87 s (132 atoms, 4 k-points, 6 steps) on 16 vCPUs, summing to 4.7 min.", "r²SCAN single point, 5 runs: from 12 s (22 atoms, 72 k-points) to 63 s (44 atoms, 45 k-points) on 4 vCPUs, summing to 2.9 min.", "r²SCAN single point, 7 runs (cell with vacuum): from 17 s (66 atoms, 6 k-points) to 53 s (132 atoms, 9 k-points) on 16 vCPUs (AMD EPYC), summing to 3.6 min.", "r²SCAN single point with band energies, 3 runs (cell with vacuum): from 76 s (110 atoms, 12 k-points, bands at 18 k-points) to 2.0 min (132 atoms, 9 k-points, bands at 14 k-points) on 16 vCPUs (AMD EPYC), summing to 4.6 min.", "r²SCAN single point with band energies, 2 runs (22 atoms, bands at 1 k-point): 11 s (24 k-points) and 12 s (40 k-points) on 4 vCPUs (AMD EPYC).", "HSE06 single point with band energies (22 atoms, 24 k-points, bands at 3 k-points): 34 s on 16 vCPUs (AMD EPYC).", "HSE06 single point, 2 runs (cell with vacuum): 3.2 min (44 atoms, 9 k-points) and 22 min (66 atoms, 6 k-points) on 16 vCPUs (AMD EPYC).", "HSE06 single point (88 atoms, 4 k-points, cell with vacuum): 26 min on 32 vCPUs (AMD EPYC).", "Together these used 31 vCPU-hours.", "These runs were for 3 cuts of its faces together."]}}